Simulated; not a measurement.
{"formula": "Sr2Sc2Sb2S", "space_group": "I4/mmm", "property": "electric field gradients and quadrupole couplings", "method": {"name": "r²SCAN+rVV10", "program": "dft", "known_error": "In our tests on 74 crystals, none a known magnet or with a U, 83 quadrupole couplings lay typically 10% from the measured ones, but small ones can be far off, and in four salts with nearly degenerate d orbitals Fe's Mössbauer splittings were mostly 1.6 to 3 times too large."}, "notes": ["The gradients are for atoms at rest. Vzz is the tensor's principal value of largest size. A coupling is the size of eQVzz/h, for the isotope's tabulated quadrupole moment Q (Stone, IAEA, INDC(NDS)-0833, 2021).", "Spin–orbit coupling is left out, which can move the gradients at and beside Sb. In our tests it moved some heavy elements' by next to nothing, and Bi's in Bi₂Se₃ by over half.", "The gradients are those of the magnetic state, whose order, uneven filling of the orbitals or slight distortion can give a site a gradient or an asymmetry that the structure's symmetry forbids. Where it makes a site's atoms differ, the largest is given. An NQR line leaves out the hyperfine field of that order, which would split it."], "caution": "Some of these results are doubtful; see the notes after them.", "structure": {"cell": {"a": 4.851, "c": 16.807}, "sites": [["Sr", "4e", 0, 0, 0.1736], ["Sc", "4c", 0, 0.5, 0], ["Sb", "4e", 0, 0, 0.376], ["S", "2a", 0, 0, 0]], "relaxed_in": "r²SCAN+rVV10", "starting_structure": "a calculated one from the Alexandria database"}, "values": {"sites": {"Sr": {"Vzz_1e21_V_per_m2": -4.35, "asymmetry": 0.0, "isotope": "87Sr", "quadrupole_coupling_size_MHz": 32.1, "highest_NQR_line_MHz": 5.35}, "Sc": {"Vzz_1e21_V_per_m2": -6.0, "asymmetry": 0.44, "isotope": "45Sc", "quadrupole_coupling_size_MHz": 31.9, "highest_NQR_line_MHz": 6.7}, "Sb": {"Vzz_1e21_V_per_m2": -2.06, "asymmetry": 0.0, "Vzz_axis": "along c (towards a neighbouring Sr)", "isotope": "121Sb", "quadrupole_coupling_size_MHz": 27.0, "highest_NQR_line_MHz": 8.1}, "S": {"Vzz_1e21_V_per_m2": 2.11, "asymmetry": 0.0, "isotope": "33S", "quadrupole_coupling_size_MHz": 3.54, "highest_NQR_line_MHz": 1.77}}}, "ground_state": {"method": "r²SCAN+rVV10", "program": "dft", "energy_above_hull_meV_per_atom": 96, "magnetic_order": "ferromagnetic"}, "notes_on_the_results": {"notes": ["By Löwdin's projections, Sb's p orbital along the axis of Vzz holds 1.38 electrons, and the two across it 1.35 each on average. These counts move charge from anions to cations, so they compare only between sites with like neighbours, and to about 0.03 electron. In our tests an imbalance of under 0.2 electron followed the gradient poorly.", "At Sr, Sc and S, a coarser mesh of k-points may change the gradient by up to a quarter, or by 0.04 × 10²¹ V/m² where it is small.", "The remaining notes are on the crystal's structure and ground state.", "DFT often gives a metal weak moments that the real one lacks, so this one's may not be real."]}, "run_times": {"this_property": ["r²SCAN+rVV10 single point with electric field gradients, 2 runs (7 atoms, spin-polarised): 32 s (1,125 k-points) and 49 s (2,304 k-points) on 16 vCPUs (AMD EPYC).", "r²SCAN+rVV10 single point (7 atoms, 400 k-points, spin-polarised): 50 s on 4 vCPUs (AMD EPYC).", "Together these used 25 vCPU-minutes."]}}